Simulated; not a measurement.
{"formula": "PbGa2I6", "space_group": "R3", "property": "Bader charges", "method": {"name": "r²SCAN+rVV10, with Bader's analysis of the density", "program": "our DFT code", "known_error": "In our tests on over 100 crystals, our DFT code's and VASP's mean charges of an element differed by 0.01 e in the median, and by about 0.3 e at most, in perchlorates, where our DFT code's match a calculation with all the electrons."}, "notes": ["A Bader charge is not an oxidation state: in a salt it's usually smaller, and in an alloy it also counts how the atoms share the space.", "Our own script averages the atoms' charges, and gives any maximum of the density on a bond between two like atoms of a non-metal or metalloid to those atoms.", "The values leave out spin–orbit coupling.", "The remaining notes are on the crystal's structure and ground state.", "Without spin–orbit coupling, the gap in r²SCAN+rVV10 of a halide of Tl or Pb is typically about 10% too narrow.", "With spin–orbit coupling a gap in r²SCAN+rVV10 is usually too narrow, so it needn't be nearer the real one than the gap without."], "structure": {"cell": {"a": 7.385, "c": 23.118}, "sites": [["Pb", "3a", 0, 0, 0], ["Ga", "3a", 0, 0, 0.2811], ["Ga", "3a", 0, 0, 0.3844], ["I", "9b", 0.0009, 0.338, 0.0911], ["I", "9b", 0.0017, 0.6656, 0.9082]], "relaxed_in": "r²SCAN+rVV10", "starting_structure": "a calculated one from the Alexandria database"}, "values": {"mean_charges_e": {"Pb": 1.01, "Ga": 0.74, "I": -0.42}, "mean_basin_volumes_Å3": {"Pb": 27.9, "Ga": 17.5, "I": 49.6}}, "ground_state": {"method": "r²SCAN+rVV10", "program": "our DFT code", "energy_above_hull_meV_per_atom": 0, "magnetic_order": "none"}, "run_times": {"this_property": ["Our DFT code, r²SCAN+rVV10 single point with Bader charges (9 atoms, 100 k-points): 61 s on 4 vCPUs (Intel Xeon)."]}}